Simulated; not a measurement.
{"fragment": "CHCHC", "formula": "C3H2", "face": "Ir(100)", "about": "Part of a network of reactions for the thermal atomic layer deposition of Ir on itself. The slab was cut from the crystal at rev-vdW-DF2's lattice (a = 3.859 Å), and is 7.7 Å thick, with its lowest 60% of atoms held. In rev-vdW-DF2 its surface energy is 22% above that of the lowest face that was tried, (111). In rev-vdW-DF2's tests of this slab with Cl, CO and an adatom, a finer k-mesh than the energies' moved an energy of adsorption by up to 0.009 eV (0.5%), a wider cell (where the site was the same) by 0.02 eV (0.9%), and more held layers by 0.06 eV (3.3%), where the percentages are of those energies' mean size. This face is as it was cut. A real clean Ir(100) takes on a denser, nearly hexagonal top layer, which many adsorbates undo, and which wasn't calculated.", "method": "Plane-wave PAW DFT. rev-vdW-DF2 made the structures and vibrations, from starts that learned potentials proposed, and r²SCAN+rVV10, optB88-vdW and RPBE are single points on those structures. optB88-vdW is close kin to rev-vdW-DF2, so their agreement shows little, and RPBE has no dispersion, so it binds large fragments too weakly. A star marks what is adsorbed. Each fragment is alone in its cell on a clean face, where a film that grows is crowded and rough. Energies are electronic, with no zero-point energy unless they say so. The slab is Ir80, with its lowest 48 atoms held, in a cell of 1.19 nm² by 25 Å, with a dipole correction. Its k-mesh is 2×2 shifted for structures and 3×3 shifted for energies, which are extrapolated from a Gaussian smearing of 0.2 eV. Each energy had a search for lower electronic states. rev-vdW-DF2's also tested for a magnet, and the other methods have spin only where it found one. Free molecules and solids were relaxed in rev-vdW-DF2 too, in cells and meshes of their own, and each method has one cutoff for them and the slab. Atoms count as bonded within 1.22 times the sum of their covalent radii plus 0.1 Å, and hollows of different stacking aren't told apart. Wavenumbers are with the slab held still, so by the reduced mass the stretch of a bond to one of its atoms is too low, by up to about half where that atom is much the lighter.", "search": "The learned potential PET-MAD relaxed 112 starts, which were made by docking it at random sites. It then tried 64 changes to the lowest. Another learned potential relaxed 144 more starts. DFT relaxed 3 of the proposed structures.", "known_errors": ["Against 9 binding energies of H, O and small molecules on Ru, Rh and Ir, derived from measurements, the mean absolute error was 0.33 eV (29% of the mean size) in rev-vdW-DF2, 0.49 (43%) in r²SCAN+rVV10, 0.33 (29%) in optB88-vdW and 0.29 (25%) in RPBE. In rev-vdW-DF2, all of them were too strong. RPBE's error is mostly that of NH₃ and two alkanes, which it binds too weakly or not at all. In rev-vdW-DF2, 7 differences between them of over 0.2 eV (0.61 on average) were 25% off, and 100% had the right sign. So rev-vdW-DF2 missed our pass mark (0.2 eV and 25%, with differences under 50% off and 85% right in sign). Trends between faces are barely tested. No measured case had a halogen, a precursor or a large ligand, or was on Mo or a compound.", "A random 75 early fragments were searched again, about three times as hard and from another seed. In rev-vdW-DF2 that found a state over 0.1 eV lower (3% of a mean formation energy) in 6 of them, by at most 0.8 eV. The larger ones among them had had about 50 to 65 starts on PET-MAD, where later ones have 112."], "first_starts_that_became_something_else_on_PET-MAD": {"CCHC* + H*": 6, "CHCC* + H*": 2, "CHCCH*": 2}, "formation_energy_eV": {"reaction": "3 CH4(g) → CHCHC* + 5 H2(g)", "rev-vdW-DF2": 2.6, "r²SCAN+rVV10": 2.81, "optB88-vdW": 2.69, "RPBE": 3.67, "range": "1.07 eV, 36% of their mean size (0.21 eV without RPBE)", "signs": "agree"}, "in_rev-vdW-DF2": {"bonded": "C to 2 Ir (×2); C to 1 Ir", "bonds_to_the_slab_Å": {"C1–Ir(s)": [1.93, 1.95], "C2–Ir(s)": [2.3], "C4–Ir(s)": [2.03, 2.19]}, "own_bonds_Å": {"C1–C2": 1.44, "C2–H3": 1.1, "C2–C4": 1.42, "C4–H5": 1.09}, "bader_charge_e": -0.43, "bader_charges_e": {"C1": -0.31, "C2": -0.06, "H3": 0.09, "C4": -0.23, "H5": 0.07}, "work_function_eV": {"clean": 5.81, "with_it": 5.36}, "d_band_centre_of_the_bonded_atoms_when_clean_eV": -2.02, "largest_move_of_a_slab_atom_Å": 0.19, "wavenumbers_cm-1": "168 282 356 432 472 558 668 777 857 1021 1128 1196 1319 3036 3051", "poses_and_their_eV_above_it_on_the_structures_mesh": [["C to 2 Ir (×2); C to 1 Ir", 0.0], ["C to 2 Ir (×2); C to 1 Ir", 0.36]], "structure_Å": "C1 0.00 0.00 1.29; C2 -0.36 1.18 2.05; H3 -1.02 1.09 2.92; C4 0.30 2.38 1.68; H5 0.27 3.26 2.33; Ir(s) -1.32 -0.70 0.07; Ir(s) 1.45 -0.60 0.13; Ir(s) -1.28 2.16 0.18; Ir(s) 1.53 2.18 0.07"}, "run_times": ["a search for a fragment's poses with the learned potential PET-MAD (85 atoms): 456 s on 16 vCPUs (Intel Xeon).", "relaxations with a learned potential, and not DFT (85 atoms): 18 s on one shared H100.", "rev-vdW-DF2 relaxation of a slab, 4 runs (80 to 85 atoms): 58 to 287 s each on 16 vCPUs (AMD EPYC, Intel Xeon).", "rev-vdW-DF2 single point on a slab, with a search for lower electronic states, 3 runs (80 to 85 atoms): 29 to 641 s each on 16 vCPUs (AMD EPYC).", "r²SCAN+rVV10 single point on a slab, with a search for lower electronic states, 2 runs (80 to 85 atoms): 193 to 613 s each on 16 vCPUs (AMD EPYC, Intel Xeon).", "optB88-vdW single point on a slab, with a search for lower electronic states, 2 runs (80 to 85 atoms): 49 to 108 s each on 16 vCPUs (AMD EPYC, Intel Xeon).", "RPBE single point on a slab, with a search for lower electronic states, 2 runs (80 to 85 atoms): 56 to 166 s each on 16 vCPUs (AMD EPYC, Intel Xeon).", "rev-vdW-DF2 force constants of an adsorbate by finite differences in the DFT code (85 atoms): 1,695 s on 16 vCPUs (Intel Xeon)."]}